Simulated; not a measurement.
{"formula": "Zn5Al3", "space_group": "R-3m", "property": "Bader charges", "method": {"name": "r²SCAN, with Bader's analysis of the density", "program": "our DFT code", "known_error": "In our tests on over 100 crystals, our DFT code's and VASP's mean charges of an element differed by 0.01 e in the median, and by about 0.3 e at most, in perchlorates, where our DFT code's match a calculation with all the electrons."}, "notes": ["Sites are numbered by element in the order of the structure's list, and are given only where an element's atoms differ by 0.05 e or more.", "A Bader charge is not an oxidation state: in a salt it's usually smaller, and in an alloy it also counts how the atoms share the space.", "Our own script averages the atoms' charges, and gives any maximum of the density on a bond between two like atoms of a non-metal or metalloid to those atoms.", "Electrons between the atoms, as in an electride, count as an atom's unless the density has a maximum there."], "values": {"mean_charges_e": {"Zn": -0.36, "Al": 0.6}, "charges_of_unlike_sites_e": {"Zn1": -0.23, "Zn2": -0.54, "Zn3": -0.34}, "mean_basin_volumes_Å3": {"Zn": 16.3, "Al": 13.2}}, "structure": {"cell": {"a": 5.682, "c": 12.982}, "sites": [["Zn", "3a", 0, 0, 0], ["Zn", "3b", 0, 0, 0.5], ["Zn", "9d", 0.5, 0, 0.5], ["Al", "9e", 0.5, 0, 0]], "relaxed_in": "r²SCAN", "starting_structure": "a calculated one from the Alexandria database"}, "ground_state": {"method": "r²SCAN", "program": "our DFT code", "energy_above_hull_meV_per_atom": 33, "magnetic_order": "none"}, "run_times": {"this_property": ["Our DFT code, r²SCAN single point with Bader charges (8 atoms, 9×9×9 k-mesh): 40 s on 4 vCPUs (Intel Xeon)."]}}